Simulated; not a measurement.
{"formula": "Co3Al2Si", "space_group": "P4/mmm", "property": "relaxed structure and formation energy", "method": {"name": "r²SCAN", "program": "dft", "known_error": "On magnetic metals in our tests, it missed measured formation enthalpies by 0.08 eV per atom and volumes by 2% on average. Its competing phases and elements may have used one too. Put on one zero, their energies agreed within 0.13 meV per atom in nine of ten, but about one magnetic run in fifty ended in another state."}, "notes": ["A learned potential took the relaxation's first steps, and DFT finished it. No distortion of lower symmetry was looked for, except any that an order of spins or orbitals brings, so the crystal may be unstable against one.", "The hull is built from a list of measured and predicted phases of these elements, in the same method. Most of those were relaxed by a learned potential and then loosely by DFT, which in a few left the potential's cell as it was.", "In our tests the cohesive energies of 22 transition metals missed by 0.4 eV per atom on average, and a compound carries its elements' errors in proportion.", "The states at the Fermi level are averaged over about 0.1 eV.", "A label such as Co1 counts that element's sites, in the structure's order.", "The formation energy is relative to ferromagnetic fcc Co (lower in r²SCAN than its usual form), fcc Al and diamond Si.", "Our list of phases has no other structure of this formula, so none was compared.", "r²SCAN puts the magnetic metals Cr, Fe and Co too low in energy beside many of their compounds, so one that has been made can seem unstable, most of all where that element is among its competing phases. In our tests, the formation energies of CoSb, Co₂P, Zr₂Co, HfCo₂, FeGe, FeSi and Cr₃Si lay about 0.1 to 0.2 eV per atom above measured ones, but those of Pt's alloys with Cr or Fe (CrPt₃, FePt, FePt₃ and Fe₃Pt) lay about as far below.", "r²SCAN can give a metal moments that are too large, or that the real one lacks, and can choose the wrong order."], "structure": {"cell": {"a": 2.793, "c": 8.479}, "sites": [["Co", "1a", 0, 0, 0], ["Co", "2g", 0, 0, 0.3467], ["Al", "2h", 0.5, 0.5, 0.1679], ["Si", "1d", 0.5, 0.5, 0.5]], "relaxed_in": "r²SCAN", "before_relaxation": {"source": "a calculated one from the Alexandria database", "space_group": "P4/mmm", "cell": {"a": 2.821, "c": 8.546}, "sites": [["Co", "1a", 0, 0, 0], ["Co", "2g", 0, 0, 0.3468], ["Al", "2h", 0.5, 0.5, 0.1676], ["Si", "1d", 0.5, 0.5, 0.5]]}}, "values": {"formation_energy_eV_per_atom": -0.518, "energy_above_hull_meV_per_atom": 10, "cohesive_energy_eV_per_atom": 4.86, "band_gap_eV": 0.0, "states_at_fermi_level_per_eV_per_atom": 0.34, "unenhanced_sommerfeld_coefficient_mJ_per_K2_per_mol_of_atoms": 0.8, "density_g_per_cm3": 6.5, "volume_Å3_per_atom": 11.03, "magnetic_order": "ferromagnetic", "kind_of_order_is_decided_in_this_method": true, "net_moment_μB_per_formula_unit": 1.44, "dimensions_of_bonding": 3, "is_polar": false, "nearest_neighbours_Å": {"Co–Si": 2.36, "Co–Al": 2.43}, "neighbours": {"Co1": "8 Al at 2.43 Å and 4 Co at 2.79 Å", "Co2": "4 Si at 2.36 Å, 4 Al at 2.49 Å and 5 Co (1 at 2.60 and 4 at 2.79 Å)", "Al": "8 Co (4 at 2.43 and 4 at 2.49 Å), 5 Al (4 at 2.79 and 1 at 2.85 Å) and 1 Si at 2.82 Å", "Si": "8 Co at 2.36 Å, 4 Si at 2.79 Å and 2 Al at 2.82 Å"}, "lowest_mixture_of_other_formulas": [{"formula": "Co6Al5Si", "space_group": "Cmmm", "share_of_atoms": 0.5, "formation_energy_eV_per_atom": -0.538, "structure_is_from": "Alexandria"}, {"formula": "Co2AlSi", "space_group": "Fm-3m", "share_of_atoms": 0.5, "formation_energy_eV_per_atom": -0.517, "structure_is_by_analogy": true}], "energy_above_that_mixture_meV_per_atom": 10}, "notes_on_the_results": {"notes": ["The relaxed crystal is itself among the listed phases, one from Alexandria."]}, "run_times": {"relaxation_and_ground_state": ["The learned potential PET-OMat, first guess at the structure, which DFT may not use (6 atoms): 10 s on 4 vCPUs (AMD EPYC).", "r²SCAN single point, 4 runs (spin-polarised): from 7 s (6 atoms, 128 k-points) to 3.9 min (12 atoms, 392 k-points, light settings) on 4 vCPUs (AMD EPYC), summing to 5.1 min.", "r²SCAN single point, 2 runs (12 atoms, spin-polarised, light settings): 9 s (400 k-points) and 36 s (384 k-points) on 16 vCPUs (AMD EPYC).", "r²SCAN relaxation, 4 runs (spin-polarised): from 7 s (12 atoms, 507 k-points, 5 steps) to 12 s (12 atoms, 300 k-points, 6 steps) on 16 vCPUs (AMD EPYC), summing to 39 s.", "r²SCAN single point, 12 runs: from 6 s (6 atoms, 726 k-points, light settings) to 17 s (6 atoms, 1,568 k-points, spin-polarised) on 4 vCPUs (AMD EPYC), summing to 2.0 min.", "r²SCAN single point, 6 runs (spin-polarised): from 7 s (12 atoms, 400 k-points, light settings) to 12 s (12 atoms, 672 k-points) on 16 vCPUs (AMD EPYC), summing to 58 s.", "r²SCAN single point with band energies (6 atoms, 1,568 k-points, bands at 313 k-points, spin-polarised): 11 s on 16 vCPUs (Intel Xeon).", "Together these used 70 vCPU-minutes."]}}